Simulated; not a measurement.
{"formula": "BaAgPuSe3", "space_group": "Cmcm", "property": "refractive index and optical absorption", "method": {"name": "r²SCAN+rVV10 by independent particles, moved to HSE06's gap, without excitons, local fields, phonons or spin–orbit coupling", "program": "dft", "known_error": "We have no test on magnets, and in our tests on 54 other crystals with direct gaps over 1.2 eV, it missed the refractive index measured below the gap by 3% on average."}, "notes": ["Spin–orbit coupling, which is left out, splits a partly filled f shell, and may change the gap and this spectrum markedly.", "The onsets share the error of HSE06's gap. We have no test on such magnets, and in our tests on four magnetic dioxides of actinides HSE06 missed the measured gap by 0.3 eV on average.", "Coordinates of k are in the reciprocal axes of the conventional cell.", "The remaining notes are on the crystal's structure and ground state.", "A partly filled 5f shell has several states in r²SCAN, and a calculation can end in one that is up to 0.1 eV per atom above the lowest, with another gap and another ranking of the magnetic orders.", "r²SCAN puts the filled 5f levels of plutonium too high and the empty ones too low, so the real gap may be much wider than r²SCAN's.", "r²SCAN+rVV10 can choose the wrong magnetic order, or give one to a crystal that really has none."], "caution": "Some of these results are doubtful; see the notes after them.", "values": {"refractive_index_at_long_wavelengths": 2.57, "electronic_permittivity": 6.59, "refractive_index_at_589_nm": 2.95, "refractive_index_at_589_nm_by_polarisation": {"along a": 3.15, "along b": 2.74, "along c": 2.94}, "birefringence_at_long_wavelengths": 0.118, "birefringence_at_589_nm": 0.408, "abbe_number": null, "onset_of_direct_absorption_at_1_per_μm_eV": 1.89, "onset_above_band_gap_eV": 0.42, "onset_of_direct_absorption_at_10_per_μm_eV": 2.24, "direct_absorption_at_589_nm_per_μm": 5.8, "efficiency_of_an_ideal_solar_cell_0.5_μm_thick_by_direct_absorption_percent": 19.0}, "structure": {"cell": {"a": 4.307, "b": 14.157, "c": 10.794}, "sites": [["Ag", "4c", 0, 0.4698, 0.25], ["Ba", "4c", 0, 0.7502, 0.25], ["Pu", "4a", 0, 0, 0], ["Se", "4c", 0, 0.0805, 0.25], ["Se", "8f", 0, 0.3618, 0.053]], "relaxed_in": "r²SCAN+rVV10", "starting_structure": "a calculated one from the Alexandria database"}, "ground_state": {"method": "r²SCAN+rVV10", "program": "dft", "energy_above_hull_meV_per_atom": 0, "magnetic_order": "ferromagnetic", "kind_of_order_is_decided_in_this_method": false}, "notes_on_the_results": {"notes": ["Every transition is moved up by 1.05 eV, which makes the least direct gap 1.76 eV, as in HSE06. The band gap in HSE06 is 1.48 eV, and without phonons nothing is absorbed between the two.", "The transition across r²SCAN+rVV10's least direct gap, at a point near k = (0, 0.49, 0), is weak: its Kane energy 2|p|²/m is 0.01 eV, as a mean over polarisations (0.00 along a, 0.00 along b and 0.04 along c). The first transition at that point whose mean Kane energy is 1 eV or more lies 2.61 eV higher.", "Some polarisation reaches 1 per μm at 1.85 eV, and at 2.01 eV all of them do, a spread of 0.16 eV. By axis, it is first reached at 1.92 eV along a, 1.85 eV along b and 1.87 eV along c.", "Up to 9 eV, the mean ε₂, smoothed by 0.1 eV, has peaks of 2.4 at 2.3 eV, 1.7 at 2.7 eV and 9.4 at 5.5 eV.", "Light of 589 nm lies above the direct gap, so the index there is the real part of a complex one, which we haven't tested and which can change fast with the wavelength. The mean index doesn't rise from 656 nm to 486, where it is 2.87 and 2.79, so it has no Abbe number.", "Sunlight (AM1.5G) offers 29.8 mA/cm² above the band gap of 1.48 eV, of which a film 500 nm thick on a mirror, with no reflection at its front, absorbs 17.7 by direct transitions. With only the radiative loss of a perfect absorber with that gap, a film's efficiency would be 19.0%. That is as uncertain as the absorption near the edge.", "The shift exceeds the gap that it corrects, so the strength of the absorption near the edge is uncertain. Where that absorption is strong, the index is uncertain too, even at long wavelengths. In a magnet one shift for all transitions is crude, and those within an ion's own shell, which colour many such crystals, are missing. With Pu, spin–orbit coupling could lower the edge by anything from almost nothing to about 1.2 eV, and no value from this spectrum is corrected for that. If p, d or f levels of Pu form a band edge, spin–orbit coupling mixes them, which can brighten a weak or forbidden transition, though not one that parity forbids, and can shrink the spread between polarisations. r²SCAN+rVV10 misplaces the f levels of Pu, so the transitions from or to them are unreliable.", "The remaining notes are on the crystal's structure and ground state.", "The ground state's moments on plutonium are the spins alone, without the orbital moments that spin–orbit coupling brings. The real moments on plutonium, and their order, may be quite different, or they may vanish.", "The magnetic order is undecided, since the lowest states are too close to rank with confidence.", "The gap depends on the order: in r²SCAN+rVV10 and on the same k-points, another state, with opposed spins and no net moment, has a gap that is 0.08 eV wider."]}, "run_times": {"this_property": ["HSE06 single point with band energies, 2 runs (12 atoms, 24 k-points, bands at 6 k-points, spin-polarised): 6.9 to 13 min each on 16 vCPUs (Intel Xeon).", "PBEsol+U single point, 2 runs (12 atoms, 10 k-points, spin-polarised): 11 to 36 s each on 4 vCPUs (Intel Xeon).", "PBEsol+U search for the lowest filling of the orbitals (12 atoms, 10 k-points, spin-polarised, light settings): 98 s on 4 vCPUs (Intel Xeon).", "r²SCAN+rVV10 single point with independent-particle optics, 2 runs (12 atoms, 144 k-points, spin-polarised): 2.0 min (1 k-point for the optics, 53 empty bands) and 15 min (93 empty bands, k·p interpolation between the k-points) on 16 vCPUs (Intel Xeon).", "Together these used 9.9 vCPU-hours."]}}